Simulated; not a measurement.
{"formula": "HgCd3Se4", "space_group": "Pmn2_1", "property": "point defect", "of": {"defect": "interstitial H"}, "method": {"name": "DD-RSH-CAM supercell at one k-point, with the atoms held where r²SCAN+rVV10 left them after a search in PBEsol, and corrected for its size", "program": "VASP 6.6.1, with our DFT code for the band gap and the permittivities, and pydefect 0.10.1 for the correction", "known_error": "Hydrogen's levels were 0.13 eV from measured ones on average in eight semiconductors."}, "notes": ["Charges from +1 to −1 were calculated, in a supercell of 48 atoms whose images lie 10.3 Å apart. There, at one mean-value k-point, away from Γ, VASP relaxed eleven defect structures with PBEsol, and then, with r²SCAN+rVV10, the best at each charge that the defect held. A relaxation stops, often at its first step in the second functional, once it is predicted to gain under 4 meV more in the first or 8 meV in the second, and that gain is counted. One that runs out of steps may have up to 50 meV left. The size correction (after Kumagai and Oba) uses a static permittivity of 11.6 to 12.4 by axis.", "VASP then ran DD-RSH-CAM on four of the defect's structures and on the perfect cell, with the atoms held. Those are the states that were stable in r²SCAN or might become so, and the hybrid hasn't tested any other charge. The valence-band top is the perfect cell's highest level, moved by r²SCAN's step from its k-point to the true top, and the gap of 1.6 eV is DD-RSH-CAM's by our DFT code. These values leave out spin–orbit coupling, which narrows the ground state's gap by 0.11 eV. DD-RSH-CAM's share of exact exchange falls from 100% at short range to 14% at long range, which is the inverse of the crystal's electronic permittivity, and is half way between at 0.4 Å.", "Only its likeliest places were calculated, so a lower one may have been missed. Only the nearest neighbours are listed, so longer bonds may be left out.", "A shallow level's depth isn't the hybrid's own, since the model takes its mass and permittivity from the study in r²SCAN.", "The remaining notes are on the crystal's structure and ground state.", "Without spin–orbit coupling, a narrow gap in r²SCAN+rVV10 of a compound of Sb, Te, Hg or Tl can be too wide as well as too narrow.", "With spin–orbit coupling a gap in r²SCAN+rVV10 is usually too narrow, so it needn't be nearer the real one than the gap without."], "caution": "Some of these results are doubtful; see the notes after them.", "values": {"host_band_gap_eV": 1.56, "stable_charges": [1, 0], "transition_levels": [{"charges": "+1/0", "above_valence_band_eV": 1.56, "below_conduction_band_eV": 0.0, "kind": "shallow donor"}]}, "structure": {"cell": {"a": 8.643, "b": 7.488, "c": 7.061}, "sites": [["Hg", "2a", 0, 0.1661, 0], ["Cd", "2a", 0, 0.8335, 0.5008], ["Cd", "4b", 0.25, 0.6665, 0.0006], ["Se", "2a", 0, 0.1665, 0.6222], ["Se", "2a", 0, 0.8311, 0.1261], ["Se", "4b", 0.2485, 0.6658, 0.626]], "relaxed_in": "r²SCAN+rVV10", "starting_structure": "a calculated one from the Alexandria database"}, "ground_state": {"method": "r²SCAN+rVV10", "program": "our DFT code", "energy_above_hull_meV_per_atom": 11, "magnetic_order": "none"}, "notes_on_the_results": {"notes": ["As the Fermi level rises through the gap, the defect's charge goes from +1 to 0. (+1/0) is shallow: no deeper state of its electron was found, and a hydrogen-like model with a calculated band mass of 0.088 free-electron masses binds it by under 0.01 eV. No negative state was found to be stable in the gap (though the crossing (+1/−1) lies only 0.28 eV inside the conduction band).", "Counting from the valence-band top, the study from r²SCAN+rVV10's energies, in HSE06's gap of 1.1 eV, has (+1/0) shallow, under 0.01 eV from the conduction-band bottom by a hydrogen-like model.", "At a charge of +1, it has 1 Se at 1.44 Å, and one Cd atom has moved 0.8 Å away from it.", "These further numbers aren't settled. Another state at a charge of 0 isn't counted, since some of the charge is in a band. If it is counted, then by DD-RSH-CAM's own states, at +1, 0 and −1, (+1/0) lies 1.00 eV inside the conduction band. The energy of so spread an electron depends on the cell. At its one k-point, the perfect crystal's lowest empty level lies 1.41 eV above the conduction-band bottom, and the electron gains up to 0.22 eV by exchange with itself.", "Another form of this crystal is 1 meV per atom lower, so this one may be unstable to a distortion that this supercell can't hold.", "The remaining notes are on the crystal's structure and ground state.", "The ground state's band edges weren't searched for again with spin–orbit coupling, so its gap with that may be too wide."]}, "run_times": {"this_property": ["Our DFT code, r²SCAN DFPT permittivity and Born charges with their ground state (16 atoms, 96 k-points, further k-points of its own for the field's response): 2.7 min on 16 vCPUs (AMD EPYC).", "Our DFT code, RPA@r²SCAN dielectric matrix at one q-point with its ground state (16 atoms, 2 k-points, 1,906 empty bands, 150 eV screening cutoff): 1.9 min on 16 vCPUs (AMD EPYC).", "Our DFT code, DD-RSH-CAM single point (16 atoms, 36 k-points): 2.9 min on 32 vCPUs (AMD EPYC).", "Our DFT code, r²SCAN single point, 2 runs (16 atoms): 14 s (24 k-points) and 29 s (96 k-points) on 4 vCPUs (AMD EPYC).", "Our DFT code, r²SCAN single point with band energies (16 atoms, 54 k-points, bands at 90 k-points): 44 s on 16 vCPUs (AMD EPYC).", "Our DFT code, r²SCAN single point with band energies (16 atoms, 54 k-points, bands at 4 k-points): 20 s on 4 vCPUs (AMD EPYC).", "Our DFT code, HSE06 single point (16 atoms, 36 k-points): 2.6 min on 32 vCPUs (AMD EPYC).", "Our DFT code, r²SCAN single point with band energies (16 atoms, 54 k-points, bands at 4 k-points): 40 s on 4 vCPUs (AMD EPYC).", "Our DFT code, r²SCAN DFPT Γ-point phonons, permittivity and Born charges with their ground state (16 atoms, 96 k-points, further k-points of its own for the field's response): 5.3 min on 16 vCPUs (AMD EPYC).", "pydefect, finite-size charge corrections, 13 runs: 2 to 3 s each on 4 vCPUs (AMD EPYC), summing to 30 s.", "Its runs, timed or not, include those on the perfect crystal, and the semilocal search for the defect's structures."]}}